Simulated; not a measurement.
{"formula": "Sr2PN3", "space_group": "Cmce", "property": "orbital make-up of the electronic states", "method": {"name": "r²SCAN, with Löwdin's projections of the states", "program": "our DFT code", "known_error": "In our tests on 61 crystals, our DFT code and VASP agreed within 0.05 eV on a centre and 1 point on a share nine times in ten, but another choice of orbitals often changes a share by 10 to 60% of itself, and typically moves a centre by 0.1 eV, or by 0.3 for an early metal's d and 0.7 for a metal's p."}, "notes": ["Our DFT code projects the states on free atoms' orbitals, made orthogonal by Löwdin's method, and our own script averages over energy, so counts and shares are approximate.", "A shell's centre is the mean energy of the middle 80% of its filled states, over all its element's atoms, and its marks are the means around their 10% and 90% points. Its count includes its share of the bonds, so a formally empty shell has one too.", "What a shell has below the lowest energy that is counted, as in the 2s bands of N, O and F, is left out, so its count can be short.", "Energies are from the valence-band top, and states are counted down to −12 eV. A shell may have gaps between its marks, so its centre is a mean and needn't be a level. Weight in a distant band can pull a mark far out, and the centre too.", "The shares of the highest filled and the lowest empty state are means over any states that are degenerate with them. Those within 0.3 eV can differ, since a flatter band nearby can outweigh that state.", "The rest of the states lies in shells that aren't named, such as most elements' outer s, or in no orbital, as between the atoms. Most metals' empty p shells aren't projected on, so their neighbours' counts and shares take in part of that weight.", "The empty d shell of Sr is projected on for the shares, and not for the counts.", "The d shell of Sr is wide enough to take in part of the neighbours' states, so its weight in the filled states can be too high.", "The remaining notes are on the crystal's structure and ground state.", "The gap in r²SCAN is typically 20 to 30% too narrow, by our tests."], "values": {"filled_shells": {"P 3p": {"electrons_per_atom": 1.4, "centre_eV": -5.84, "lower_mark_eV": -9.5, "upper_mark_eV": -2.8}, "N 2p": {"electrons_per_atom": 4.6, "centre_eV": -2.49, "lower_mark_eV": -6.1, "upper_mark_eV": -0.7}}, "shares_within_0.3_eV_of_the_valence_band_top_percent": {"N 2p": 92, "Sr 4d": 5, "the rest": 3}, "shares_within_0.3_eV_of_the_conduction_band_bottom_percent": {"Sr 4d": 81, "N 2p": 5, "P 3p": 4, "the rest": 9}, "shares_of_the_highest_filled_state_percent": {"N 2p": 96, "Sr 4d": 1, "the rest": 3}, "shares_of_the_lowest_empty_state_percent": {"Sr 4d": 76, "P 3p": 7, "N 2p": 4, "the rest": 14}}, "structure": {"cell": {"a": 5.357, "b": 10.848, "c": 11.929}, "sites": [["Sr", "8f", 0, 0.0568, 0.1425], ["Sr", "8f", 0, 0.1395, 0.5755], ["P", "8f", 0, 0.2424, 0.3317], ["N", "8e", 0.25, 0.2801, 0.25], ["N", "8f", 0, 0.0947, 0.3591], ["N", "8f", 0, 0.165, 0.9387]], "relaxed_in": "r²SCAN", "starting_structure": "a calculated one from the Alexandria database"}, "ground_state": {"method": "r²SCAN", "program": "our DFT code", "energy_above_hull_meV_per_atom": 0, "magnetic_order": "none"}, "run_times": {"this_property": ["Our DFT code, r²SCAN single point with density of states, 2 runs (24 atoms, 75 k-points, 720-point k-mesh for the density of states): 38 s each on 16 vCPUs (AMD EPYC).", "Of these, the runs added for the analysis of the shells (methods run: r²SCAN) used 10 vCPU-minutes.", "Of these, the runs added for the analysis of the band edges (methods run: r²SCAN) used 10 vCPU-minutes.", "A calculation may also rest on runs that weren't added for it."]}}